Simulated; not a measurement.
{"material": "amorphous SiO₂/largely crystalline HfO₂ with an oxide layer of 75% Ge and 25% Pr", "family": "dipole layers between amorphous silica and largely crystalline hafnia", "design": {"dopant": "Ge", "codopant": "Pr", "share": 25}, "added_cations_1e14_per_cm2": {"Ge": 5.44, "Pr": 1.81}, "method": "Learned potentials made this structure. NEP89 quenched the two films, and PET-MAD relaxed them, and then, with every mass set to 25 u, melted the middle of the stack at 5000 K, held it at 3200 K for 4.5 ps, cooled it to 1400 K in 9 ps and then to 100 K, and relaxed it. r²SCAN in our DFT code at 500 eV (PAW, Γ point, dipole correction) then relaxed it for up to 12 steps, towards 0.12 eV/Å. Atoms tagged 0 stayed where the potentials put them, and those tagged 2 moved as one body. The undoped stacks' and crystalline oxides' values were calculated beforehand in our DFT code, with the same PAW files. A threshold shift is the vacuum step of a blank, which is the same stack with a layer of HfO₂, less this stack's. The learned potential is poor for open 4f shells, so it melted La in place of Pr, and only the DFT relaxation tells the two apart. There Pr is trivalent, with its 4f electrons held in the core, so their levels are left out of the gap.", "check_against_measurements": "This method missed its check: for six elements, differences between mean shifts were 0.32 V off, where 0.25 was allowed and predicting no change gives 0.44. That supports a large change's direction, and not its size. The other quantities are unchecked. No measured shift was compared for Ge. No measured shift was compared for Pr.", "limits": "There is no silicon channel, gate metal or fixed charge, and the layer was put at the interface by hand. The potentials have no explicit long-range electrostatics. PET-MAD's energies favour large dipoles more than r²SCAN's do, so it probably exaggerates differences between layers. The slab's free faces can set its gap. The melt's height is fixed by an assumed volume for each oxide, which the added thickness mostly repeats.", "note": "This is one small glass. Its step scatters from glass to glass by 0.6 to 1.2 V, depending on the layer, so only the mean of many is a prediction. A state's shares are as our DFT code divides it among the atoms, and another division would give other shares.", "caution": "Some of these results are doubtful; see the notes after them.", "zero_of_the_shifts": "The blank only adds HfO₂ to HfO₂, which should shift nothing, yet its vacuum step lies 0.26 ± 0.05 V from that of the stack with no layer, for an unknown cause. So the zero of these shifts is unsure by about that much, and those from the blank were mostly more negative than the measured ones. This layer's mean shift is negative from the blank and positive from the stack with no layer, so the calculation doesn't show which way it moves a threshold.", "threshold_shift_of_all_cells_V": {"mean": -0.194, "standard_error": 0.071, "cells": 126, "mean_from_the_stack_with_no_layer": 0.079}, "r2SCAN": {"vacuum_step_hafnia_less_silica_eV": -0.583, "slab_gap_eV": 4.27, "highest_filled_state_shares": {"O": 0.95, "Si": 0.0, "Hf": 0.05, "Pr": 0.0, "Ge": 0.0}, "lowest_empty_state_shares": {"O": 0.63, "Si": 0.04, "Hf": 0.14, "Pr": 0.04, "Ge": 0.16}, "threshold_shift_V": -1.246, "largest_force_left_eV_per_angstrom": 0.118, "dopants": {"Ge": {"effective_coordination_number": 3.9, "oxygen_bond_angstrom": 1.753, "share_of_its_oxygens_on_Si": 0.14, "share_of_its_oxygens_on_Hf": 0.62}, "Pr": {"effective_coordination_number": 4.84, "oxygen_bond_angstrom": 2.351, "share_of_its_oxygens_on_Si": 0.36, "share_of_its_oxygens_on_Hf": 0.36}}, "Si_O_Si_bridges": 43, "oxygens_on_one_Si": 10, "O_O_bonds": 0}, "structure_from_the_learned_potentials": {"cell_angstrom": [10.5, 10.5, 29.0], "elements": "O O Si O O Si O O O O Si Si O Si O O Si Si Si O Si O O O Si Si O O O O Si Si O O O O Si O O O O O Si O Si Si O Si O O O O Si O O O O O O O O Si O Si Si Si O O Si O O O O O Hf O O O O O O Hf Hf Hf Hf O Hf Hf O O O O O O O Hf O Hf O O O O O O Hf O Hf Hf O O Hf O Hf O O O O O Hf Hf Hf O O Hf O O O Hf O O O Hf Hf O O Hf O O O O Hf Hf O O O Pr Ge O O O O O O O O O O Ge Ge O Pr O Ge Ge O Ge O", "tags": "10011100110111100111001010010100011010000001010000110001011001111111010121122121211112211111222221211221122211222122111111112222111221221211222211111111111111111111111", "positions_angstrom": [[9.877, 3.482, 15.466], [4.109, 6.675, 7.307], [1.584, 4.051, 7.831], [7.613, 9.03, 12.443], [6.036, 2.88, 9.807], [0.269, 9.168, 11.712], [2.352, 7.379, 5.554], [8.678, 5.124, 7.448], [3.166, 2.421, 9.935], [8.842, 3.47, 9.563], [1.629, 8.667, 6.275], [6.626, 5.891, 13.781], [2.489, 7.035, 12.316], [1.906, 9.035, 9.401], [7.181, 0.886, 11.263], [1.655, 8.47, 7.901], [7.398, 9.168, 8.364], [0.676, 4.24, 12.558], [8.08, 10.079, 11.299], [2.262, 4.23, 11.876], [3.836, 0.393, 6.132], [2.869, 3.189, 7.363], [7.436, 1.581, 14.376], [0.127, 3.354, 7.666], [3.031, 8.514, 12.028], [7.943, 5.652, 6.084], [7.91, 9.407, 5.264], [0.523, 8.701, 10.192], [6.96, 10.434, 7.443], [3.149, 8.557, 10.365], [5.672, 6.67, 7.727], [6.789, 10.482, 5.823], [5.194, 10.15, 5.582], [2.143, 0.145, 9.388], [5.498, 2.437, 12.346], [5.534, 3.272, 6.489], [8.548, 7.995, 13.28], [0.074, 8.82, 5.787], [6.182, 8.06, 8.423], [6.534, 6.389, 6.396], [7.602, 4.289, 5.211], [2.514, 9.981, 5.88], [3.943, 3.288, 6.133], [4.792, 0.602, 10.266], [9.007, 8.393, 5.989], [5.827, 1.683, 10.907], [3.984, 0.674, 7.738], [2.973, 6.073, 6.301], [8.116, 2.613, 7.114], [3.692, 1.853, 5.379], [10.009, 4.791, 11.516], [1.843, 4.5, 9.372], [9.042, 3.619, 7.962], [3.614, 4.779, 5.479], [7.008, 1.477, 5.178], [10.068, 7.988, 12.616], [8.846, 6.849, 5.437], [1.698, 9.515, 12.411], [1.346, 5.344, 16.582], [8.65, 8.45, 7.588], [5.913, 5.393, 8.695], [3.526, 0.976, 9.28], [9.658, 10.382, 11.686], [8.614, 4.093, 11.054], [2.926, 3.936, 10.413], [5.884, 4.5, 10.023], [7.185, 4.939, 10.921], [4.359, 4.697, 10.587], [7.038, 2.917, 5.948], [7.942, 9.46, 9.828], [1.665, 5.462, 7.053], [8.29, 3.022, 12.237], [0.328, 5.937, 23.815], [4.029, 5.85, 20.083], [2.247, 0.641, 19.818], [7.968, 7.679, 21.807], [5.247, 0.683, 22.002], [1.01, 5.351, 13.69], [8.012, 2.427, 23.761], [3.896, 9.627, 20.198], [0.322, 2.438, 23.82], [2.501, 7.388, 19.781], [2.324, 3.983, 19.748], [4.789, 8.354, 14.916], [5.298, 6.309, 18.376], [0.32, 9.44, 23.822], [6.72, 4.178, 23.388], [8.096, 7.761, 19.631], [5.626, 7.956, 17.019], [5.212, 5.949, 13.019], [1.445, 5.762, 19.529], [3.265, 6.988, 14.88], [7.968, 4.176, 21.803], [8.012, 9.424, 23.767], [5.247, 4.183, 21.998], [1.47, 7.689, 23.393], [10.497, 0.685, 22.004], [8.318, 0.639, 19.014], [2.718, 7.694, 21.806], [8.692, 2.398, 19.974], [8.882, 8.469, 14.798], [7.968, 0.675, 21.808], [5.247, 7.686, 22.0], [3.782, 9.761, 15.771], [3.29, 5.55, 13.407], [10.495, 7.688, 22.006], [4.132, 2.434, 22.287], [6.718, 7.679, 23.391], [1.362, 9.157, 19.541], [6.845, 4.345, 14.239], [1.468, 0.688, 23.396], [8.017, 5.923, 23.762], [9.383, 2.432, 22.29], [6.056, 7.904, 19.695], [5.571, 2.431, 23.815], [2.763, 9.44, 23.766], [1.603, 1.227, 15.648], [8.146, 1.131, 17.003], [5.034, 2.43, 18.358], [7.71, 7.873, 16.529], [8.162, 4.269, 19.474], [4.407, 5.41, 16.915], [10.326, 0.461, 18.387], [5.24, 9.353, 18.609], [2.719, 4.186, 21.802], [2.768, 5.938, 23.756], [2.766, 2.441, 23.764], [9.385, 5.932, 22.289], [1.27, 9.166, 16.75], [3.86, 2.377, 20.098], [3.254, 4.094, 14.812], [9.381, 9.435, 22.293], [6.717, 0.678, 23.393], [3.718, 7.79, 18.338], [5.575, 5.932, 23.812], [4.135, 5.935, 22.284], [8.952, 5.984, 20.218], [10.497, 4.183, 22.004], [1.258, 2.365, 19.911], [9.023, 9.492, 20.168], [1.473, 4.186, 23.391], [4.131, 9.435, 22.291], [5.57, 9.431, 23.819], [2.718, 0.692, 21.809], [6.21, 4.008, 18.834], [0.775, 7.298, 14.964], [0.191, 9.28, 18.194], [9.528, 4.254, 18.101], [7.388, 6.401, 18.066], [3.248, 0.542, 18.041], [4.272, 8.888, 12.99], [3.1, 3.458, 17.867], [6.479, 6.968, 15.001], [0.462, 2.72, 12.913], [6.089, 0.808, 18.972], [9.581, 7.974, 17.951], [7.961, 6.5, 13.051], [2.452, 0.055, 16.498], [6.791, 0.881, 15.917], [5.444, 1.857, 16.47], [10.125, 1.554, 14.589], [7.444, 9.269, 18.12], [6.919, 2.87, 13.323], [2.966, 4.56, 16.439], [6.541, 9.695, 15.478], [10.063, 4.778, 16.552], [9.366, 6.266, 15.941]]}, "structure_after_r2SCAN": {"cell_angstrom": [10.5, 10.5, 29.0], "elements": "O O Si O O Si O O O O Si Si O Si O O Si Si Si O Si O O O Si Si O O O O Si Si O O O O Si O O O O O Si O Si Si O Si O O O O Si O O O O O O O O Si O Si Si Si O O Si O O O O O Hf O O O O O O Hf Hf Hf Hf O Hf Hf O O O O O O O Hf O Hf O O O O O O Hf O Hf Hf O O Hf O Hf O O O O O Hf Hf Hf O O Hf O O O Hf O O O Hf Hf O O Hf O O O O Hf Hf O O O Pr Ge O O O O O O O O O O Ge Ge O Pr O Ge Ge O Ge O", "tags": "10011100110111100111001010010100011010000001010000110001011001111111010121122121211112211111222221211221122211222122111111112222111221221211222211111111111111111111111", "positions_angstrom": [[9.307, 3.332, 15.239], [4.109, 6.675, 7.307], [1.584, 4.051, 7.831], [7.375, 9.004, 12.401], [5.913, 2.821, 9.726], [0.071, 9.048, 11.726], [2.352, 7.379, 5.554], [8.678, 5.124, 7.448], [3.061, 2.382, 9.91], [8.748, 3.404, 9.542], [1.629, 8.667, 6.275], [6.311, 5.785, 13.735], [2.332, 6.832, 12.114], [1.769, 9.045, 9.402], [7.06, 0.866, 11.207], [1.655, 8.47, 7.901], [7.398, 9.168, 8.364], [0.513, 4.131, 12.479], [7.934, 10.05, 11.305], [2.117, 4.113, 11.85], [3.836, 0.393, 6.132], [2.869, 3.189, 7.363], [7.098, 1.439, 14.33], [0.127, 3.354, 7.666], [2.833, 8.338, 11.987], [7.943, 5.652, 6.084], [7.91, 9.407, 5.264], [0.359, 8.728, 10.168], [6.96, 10.434, 7.443], [2.99, 8.55, 10.353], [5.672, 6.67, 7.727], [6.789, 10.482, 5.823], [5.194, 10.15, 5.582], [2.026, 0.149, 9.329], [5.33, 2.406, 12.26], [5.534, 3.272, 6.489], [8.248, 7.917, 13.238], [0.074, 8.82, 5.787], [6.182, 8.06, 8.423], [6.534, 6.389, 6.396], [7.602, 4.289, 5.211], [2.514, 9.981, 5.88], [3.943, 3.288, 6.133], [4.67, 0.539, 10.251], [9.007, 8.393, 5.989], [5.695, 1.644, 10.846], [3.984, 0.674, 7.738], [2.973, 6.073, 6.301], [8.116, 2.613, 7.114], [3.692, 1.853, 5.379], [9.846, 4.711, 11.47], [1.775, 4.498, 9.368], [9.042, 3.619, 7.962], [3.614, 4.779, 5.479], [7.008, 1.477, 5.178], [9.784, 7.883, 12.585], [8.846, 6.849, 5.437], [1.495, 9.296, 12.451], [0.798, 5.054, 16.478], [8.65, 8.45, 7.588], [5.913, 5.393, 8.695], [3.43, 0.944, 9.256], [9.499, 10.317, 11.794], [8.468, 3.983, 11.046], [2.83, 3.892, 10.406], [5.776, 4.442, 9.976], [7.048, 4.817, 10.931], [4.254, 4.654, 10.507], [7.038, 2.917, 5.948], [7.939, 9.446, 9.827], [1.665, 5.462, 7.053], [8.136, 2.933, 12.267], [-0.312, 5.66, 23.732], [3.436, 5.584, 19.983], [1.652, 0.427, 19.729], [7.328, 7.401, 21.723], [4.608, 0.406, 21.918], [0.762, 5.256, 13.607], [7.372, 2.149, 23.677], [3.306, 9.358, 20.118], [-0.318, 2.16, 23.737], [1.941, 7.132, 19.687], [1.761, 3.753, 19.647], [4.385, 8.266, 14.912], [4.736, 6.093, 18.279], [-0.319, 9.162, 23.738], [6.08, 3.9, 23.305], [7.514, 7.497, 19.562], [5.09, 7.786, 16.937], [4.91, 5.74, 12.969], [0.87, 5.52, 19.402], [2.838, 6.894, 14.819], [7.328, 3.898, 21.719], [7.372, 9.146, 23.683], [4.607, 3.906, 21.915], [0.83, 7.411, 23.309], [9.857, 0.408, 21.921], [7.761, 0.382, 18.976], [2.078, 7.417, 21.722], [8.135, 2.144, 19.928], [8.544, 8.326, 14.777], [7.328, 0.397, 21.725], [4.607, 7.409, 21.917], [3.234, 9.648, 15.601], [2.986, 5.454, 13.425], [9.855, 7.41, 21.922], [3.492, 2.156, 22.204], [6.078, 7.401, 23.308], [0.809, 8.889, 19.459], [6.609, 4.26, 14.224], [0.828, 0.41, 23.312], [7.377, 5.645, 23.678], [8.743, 2.155, 22.206], [5.483, 7.652, 19.62], [4.931, 2.154, 23.732], [2.123, 9.162, 23.682], [1.02, 1.053, 15.621], [7.637, 0.942, 17.011], [4.484, 2.188, 18.275], [7.247, 7.681, 16.484], [7.589, 3.986, 19.375], [3.794, 5.202, 16.866], [9.808, 0.23, 18.394], [4.669, 9.128, 18.561], [2.079, 3.908, 21.719], [2.128, 5.661, 23.673], [2.126, 2.164, 23.68], [8.745, 5.654, 22.206], [0.745, 8.966, 16.67], [3.264, 2.101, 20.005], [2.834, 3.88, 14.727], [8.741, 9.157, 22.209], [6.077, 0.401, 23.309], [3.166, 7.56, 18.248], [4.935, 5.654, 23.729], [3.495, 5.657, 22.2], [8.341, 5.701, 20.124], [9.857, 3.905, 21.921], [0.681, 2.152, 19.812], [8.449, 9.211, 20.103], [0.833, 3.908, 23.307], [3.491, 9.158, 22.207], [4.93, 9.154, 23.735], [2.078, 0.415, 21.725], [5.637, 3.772, 18.75], [0.33, 7.067, 15.029], [-0.345, 9.06, 18.118], [8.912, 3.963, 17.952], [6.831, 6.201, 17.948], [2.714, 0.288, 17.96], [4.066, 8.702, 12.947], [2.547, 3.167, 17.76], [6.083, 6.836, 14.953], [0.309, 2.604, 12.788], [5.52, 0.575, 18.912], [9.044, 7.762, 17.865], [7.613, 6.45, 12.996], [1.914, -0.131, 16.408], [6.357, 0.743, 15.85], [4.985, 1.686, 16.385], [9.737, 1.438, 14.309], [6.896, 9.047, 18.076], [6.706, 2.802, 13.303], [2.424, 4.266, 16.344], [6.091, 9.562, 15.408], [9.491, 4.522, 16.433], [8.864, 6.06, 15.879]]}, "notes_on_the_results": {"known_limit": "Where our DFT code holds a lanthanide's 4f shell in the core, it uses pslibrary's PAW files with an added f projector. That projector was set by agreement with VASP, so a repeat in VASP isn't wholly independent. "}, "run_times": ["melt and quench of 2 cells with the learned potential PET-MAD, 64 runs (167 atoms): 2,354 to 7,652 s each on 4 vCPUs (AMD EPYC, Intel Xeon).", "r²SCAN relaxation in our DFT code, 128 runs (167 atoms): 115 to 1,089 s each on 16 vCPUs (AMD EPYC, Intel Xeon).", "HSE06 single point in our DFT code, 4 runs (167 atoms): 449 to 905 s each on 16 vCPUs (AMD EPYC, Intel Xeon)."]}